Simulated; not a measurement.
{"formula": "Cu3Ir4O12", "space_group": "Im-3", "property": "magnetic ground state among collinear orders", "method": {"name": "r²SCAN", "program": "The DFT code, and the DFT code for spin–orbit coupling, in r²SCAN's locally collinear form", "known_error": "On oxides and halides that come out as metals without a U in our tests, it told rightly whether a magnet has a net moment or is an antiferromagnet in 25 of 44, and gave moments to 32 of 38 that have no magnetic order. Its competing phases and elements may have used one too. Put on one zero, their energies agreed within 0.13 meV per atom in nine of ten, but about one magnetic run in fifty ended in another state."}, "notes": ["The moments are spins alone, and a site's is that within a sphere whose radius is about 0.4 of its atom's shortest bond. That holds only a third to three quarters of a 4d or 5d ion's spin.", "The values with spin–orbit coupling rest on a further run, with no atom moved and the spins started along c. All the others leave it out.", "The polarisation is averaged over about 0.1 eV.", "r²SCAN binds monovalent Cu in oxides too weakly against divalent Cu and the metal, by about 0.1 eV for each Cu atom in our test against measurement. So it makes Cu₂O unstable against CuO and Cu, though the real one is stable.", "Without a U, r²SCAN can turn an insulating oxide or halide with moments into a metal.", "The magnetic orders were compared without spin–orbit coupling, which is strong on Ir, and can change which is lowest.", "r²SCAN can give a metal moments that are too large, or that the real one lacks, and can choose the wrong order."], "caution": "Some of these results are doubtful; see the notes after them.", "structure": {"cell": {"a": 7.371}, "sites": [["Cu", "6b", 0, 0.5, 0.5], ["Ir", "8c", 0.25, 0.25, 0.25], ["O", "24g", 0, 0.1772, 0.3165]], "relaxed_in": "r²SCAN", "starting_structure": "a calculated one from the Alexandria database"}, "values": {"magnetic_order": "ferromagnetic", "kind_of_order_is_decided_in_this_method": false, "net_moment_μB_per_formula_unit": 5.16, "magnetisation_T": 0.3, "site_moments_μB": {"Cu": 0.28, "Ir": 0.43, "O": 0.16}, "spin_polarisation_at_fermi_level_percent": 10, "with_spin_orbit": {"sizes_of_spin_moments_μB": {"Cu": 0.41, "Ir": 0.05, "O": {"from": 0.05, "to": 0.07}}, "net_spin_moment_μB_per_formula_unit": 2.15}, "without_it_on_the_same_k_points": {"sizes_of_spin_moments_μB": {"Cu": 0.34, "Ir": 0.46, "O": 0.17}, "net_spin_moment_μB_per_formula_unit": 5.7}, "list_of_orders": [{"order": "parallel spins", "energy_meV_per_magnetic_atom": 0}, {"order": "spins opposed in 2/3 of the Cu–Ir pairs at 3.19 Å, 2/3 of the Cu–Cu pairs at 3.69 Å and none of the Ir–Ir pairs at 3.69 Å", "energy_meV_per_magnetic_atom": 0.1}, {"order": "spins opposed in 1/3 of the Cu–Ir pairs at 3.19 Å, 2/3 of the Cu–Cu pairs at 3.69 Å and none of the Ir–Ir pairs at 3.69 Å", "energy_meV_per_magnetic_atom": 0.1}, {"order": "Cu opposed to Ir (spins opposed in all of the Cu–Ir pairs at 3.19 Å, none of the Cu–Cu pairs at 3.69 Å and none of the Ir–Ir pairs at 3.69 Å)", "energy_meV_per_magnetic_atom": 0.4}]}, "ground_state": {"method": "r²SCAN", "program": "The DFT code, and the DFT code for spin–orbit coupling, in r²SCAN's locally collinear form", "energy_above_hull_meV_per_atom": 72}, "notes_on_the_results": {"notes": ["By their coarse meshes of k-points, the list's energies can be several meV off.", "The magnetic order is undecided, since the lowest states are too close to rank with confidence. One of them has a net moment of 1.0 μB per formula unit, and the values are for another.", "This is the lowest state found from 13 collinear starts. The list's distances and energies, per Cu or Ir atom, are from rougher runs with fewer k-points, on the structure relaxed from parallel spins. With the two compared states relaxed and with the full k-points, the best other state (spins opposed in 2/3 of the Cu–Cu pairs at 3.69 Å) lies 0.2 meV per Cu or Ir atom higher. The list leaves out further states, from +1.4 up.", "It isn't a half-metal: the majority spin has a gap of 1.40 eV, but the Fermi level lies 0.30 eV below it.", "The run with the coupling was started afresh, and also from larger moments. The starts ended within 0.1 meV per atom of each other, and the first is given.", "With spin–orbit coupling, Ir's spin density can point many ways within each atom, and r²SCAN has no unique form for that. The run with it takes the locally collinear form, which follows the spin's direction at each point. The gap and Ir's spin can depend strongly on that choice, and on the code. The projected form, which is the DFT code's default and takes only the spin along one axis, tends to give narrower gaps, and the multicollinear form wider ones. None is known to be the most accurate.", "The integral of the spin density's size, whatever its direction, is 2.50 μB per formula unit with the coupling and 5.91 without it."]}}